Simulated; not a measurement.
{"formula": "La2TiO5", "space_group": "Pnma", "property": "spin–orbit splittings at the band edges", "method": {"name": "r²SCAN with spin–orbit coupling", "program": "dft", "known_error": "In our tests on 11 semiconductors with no atom heavier than tellurium, r²SCAN's split-off energies were typically 5% under the measured ones (in Carrier and Wei, arXiv:cond-mat/0403409), while its gaps are usually too narrow, and its spin splittings have had only one test against measurement (Sakano et al., arXiv:1205.3005)."}, "notes": ["The bands, and so the gap, were made self-consistent with spin–orbit coupling, with no atom moved.", "The crystal has an inversion, which with time reversal keeps every level twofold, so no band's spins are split.", "Coordinates of k are in the reciprocal axes of the conventional cell.", "The remaining notes are on the crystal's structure and ground state.", "In a wide-gap oxide of Ti, V, Nb, Ta, Mo or W, the gap in r²SCAN is typically 0 to 15% below the measured edge of absorption, by our tests."], "values": {"r²SCAN_gap_without_the_coupling_eV": 3.84, "r²SCAN_gap_with_the_coupling_eV": 3.84, "valence_top_at": "near k = (0.37, 0.32, 0)", "conduction_bottom_at": "near k = (0.01, 0, 0)", "valence_spin_splitting_meV": 0, "valence_spin_splitting_coefficient_α_eV_Å": 0, "conduction_spin_splitting_meV": 0, "conduction_spin_splitting_coefficient_α_eV_Å": 0}, "structure": {"cell": {"a": 11.037, "b": 3.929, "c": 11.432}, "sites": [["La", "4c", 0.096, 0.25, 0.2157], ["La", "4c", 0.1364, 0.25, 0.5607], ["Ti", "4c", 0.1934, 0.25, 0.8722], ["O", "4c", 0.0384, 0.25, 0.83], ["O", "4c", 0.2264, 0.25, 0.0337], ["O", "4c", 0.2618, 0.25, 0.3758], ["O", "4c", 0.281, 0.25, 0.7298], ["O", "4c", 0.4915, 0.25, 0.102]], "relaxed_in": "r²SCAN", "starting_structure": "a measured one from the Crystallography Open Database"}, "ground_state": {"method": "r²SCAN", "program": "dft", "energy_above_hull_meV_per_atom": 0, "magnetic_order": "none"}, "notes_on_the_results": {"notes": ["Without the coupling, neither edge is a threefold level that lies clear of the other bands, so no split-off energy is given."]}, "run_times": {"this_property": ["r²SCAN+SOC single point with band energies (32 atoms, 20 k-points, with a search for the band edges): 23 min on 16 vCPUs (AMD EPYC)."]}}